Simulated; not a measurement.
{"material": "I4/m Hf₅Te₄(110) on Fm-3m Th(100)", "family": "joints between two conductors", "design": {"substrate": "Th", "film": "Hf5Te4", "fit": 1}, "method": "One abrupt interface between two stoichiometric slabs in vacuum, at 0 K, with the film strained to the substrate. Indices are on the axes of each space group's standard setting. Each crystal was relaxed beforehand in r²SCAN+rVV10 in VASP. The learned potential PET-MAD ranked its faces and endings, and with D3 chose the arrangement, and but for magnetic metals and some other magnets set the film's thinning and inner displacements and each slab's far face, which DFT holds as they are. r²SCAN+rVV10 in our DFT code (PAW, 480 eV, dipole correction) relaxed up to 6 Å on each side of the interface, and the same atoms of each slab alone, for up to three pairs of endings. The values are those of the pair with the highest work of separation less the cost of its two cuts, which is the potential's less what the bare slabs gain in DFT.", "check_against_measurements": {"summary": "The works were compared with published values for 30 pairs. The 6 pairs of solid elements, whose values rest on estimated surface energies, were 0.27 J/m² off (root mean square), but the 24 of a metal on a carbide, nitride or boride, mostly measured as liquid drops and then raised by 28% (the median by which the solid metals' calculated surface energies exceed their liquids' measured surface tensions), were 1.3 J/m² too high on average, and their differences hardly beat predicting none (1.15 against 1.26 J/m²). The work functions of 41 faces, nearly all of elements, were 0.31 eV off, and 0.11 eV too low on average. Works between other compounds, and the distance, are unchecked. About a fifth of the library was added after this comparison: most of its magnets, ordered alloys and semimetals, every crystal of over 24 atoms, and those with Pr, Nd or a noble gas.", "properties": {"work of separation": {"bar": "missed, with an error in a change of 1.18 J/m², against a bar of 0.45 and 1.44 for predicting no change", "least_change_taken_as_resolved": "1.45 J/m²"}, "contact potential": {"bar": "missed, with an error in a change of 0.41 eV, against a bar of 0.30 and 0.82 for predicting no change", "least_change_taken_as_resolved": "0.45 eV"}}}, "warnings": ["Nothing tests how far the two crystals would react in time, or whether this interface could be grown. Other faces, endings or oxygen contents can give very different values."], "substrate": {"formula": "Th", "space_group": "Fm-3m", "lattice_lengths_A": [5.022, 5.022, 5.022], "face": "(100)", "cells_in_the_ending": 1, "outer_planes_before_relaxing": "Th, Th at 2.5 Å", "bare_work_function_eV": 3.56}, "film": {"formula": "Hf5Te4", "space_group": "I4/m", "lattice_lengths_A": [10.664, 10.664, 3.773], "face": "(110)", "cells_in_the_ending": 1, "outer_planes_before_relaxing": "HfTe, Te at 0.8 Å, Hf at 2.1 Å, Hf at 2.5 Å", "on_the_relaxed_bare_face": "each element's outermost atom lies at a depth of 0.0 Å for Te and 0.4 Å for Hf", "note": "The lattice lengths are the unstrained crystal's, and the bare levels the strained film's.", "bare_work_function_eV": 3.52}, "fit": "4 cells of Hf₅Te₄(110) on 9 of Th(100), with [1-1-1] along [01-3], in 113.5 Å² and 117 atoms; the film is strained by +2.9% and −3.1% in the plane and +0.4% along its normal", "values": {"work_of_separation_J_per_m2": 1.65, "shortest_distance_across_A": 3.11, "contact_potential_eV": -0.04}, "standard_errors": {}, "definitions": {"work_of_separation_J_per_m2": "The energy to part the interface into two relaxed slabs, with the film still strained.", "shortest_distance_across_A": "The shortest distance between an atom of the substrate and one of the film.", "contact_potential_eV": "The film's work function less the substrate's, on the bare faces that join."}, "search": ["the learned potential PET-MAD, with D3's dispersion, relaxed 32 placings, and has a work of separation of 1.73 J/m² for this one", "Hf₅Te₄ ends, before relaxing and in one cell of its face, in HfTe, Te at 0.8 Å, Hf at 2.1 Å, Hf at 2.5 Å"], "other_endings": [], "bonding": "shortest distance across 3.11 Å (Te–Th, the film's atom first); contacts within 1.17 times their covalent radii and 0.7 Å of both atoms' shortest: Te–Th 14.1 per nm² at 3.11–3.74 Å, Hf–Th 8.8 per nm² at 3.19–3.84 Å", "structure": {"cell_A": [[3.551, 7.102, 0.0], [-14.204, 3.551, 0.0], [0.0, 0.0, 38.4]], "symbols": "Th Th Th Th Th Th Th Th Th Th Th Th Th Th Th Th Th Th Th Th Th Th Th Th Th Th Th Th Th Th Th Th Th Th Th Th Th Th Th Th Th Th Th Th Th Te Hf Te Hf Hf Hf Te Hf Te Te Hf Te Hf Hf Hf Te Hf Te Te Hf Te Hf Hf Hf Te Hf Te Te Hf Te Hf Hf Hf Te Hf Te Te Hf Te Hf Hf Hf Te Hf Te Te Hf Te Hf Hf Hf Te Hf Te Te Hf Te Hf Hf Hf Te Hf Te Te Hf Te Hf Hf Hf Te Hf Te", "substrate_atoms": 45, "positions_from_the_learned_potential_A": [[-10.65, 3.56, 6.83], [-8.88, 5.33, 9.15], [-10.65, 3.55, 11.5], [-8.9, 5.25, 13.96], [-10.99, 3.65, 16.4], [-10.65, 7.11, 6.83], [-8.88, 8.88, 9.15], [-10.65, 7.1, 11.5], [-8.74, 8.79, 13.85], [-10.44, 7.13, 16.34], [-7.1, 3.56, 6.83], [-5.33, 5.33, 9.15], [-7.1, 3.55, 11.5], [-5.43, 5.28, 13.98], [-7.36, 3.55, 16.64], [-7.1, 7.11, 6.83], [-5.33, 8.88, 9.15], [-7.1, 7.1, 11.5], [-5.24, 8.9, 13.88], [-6.77, 7.18, 16.43], [-3.55, 3.56, 6.83], [-1.77, 5.33, 9.15], [-3.55, 3.55, 11.5], [-1.89, 5.26, 13.82], [-3.64, 3.55, 16.64], [-3.55, 7.11, 6.83], [-5.33, 1.78, 9.15], [-3.55, 7.1, 11.5], [-5.32, 1.96, 13.88], [-3.25, 7.1, 16.17], [0.0, 0.01, 6.83], [-12.43, 5.33, 9.15], [0.0, 0.0, 11.5], [-12.47, 5.33, 13.91], [3.36, 7.05, 16.12], [0.0, 3.56, 6.83], [1.78, 5.33, 9.15], [-0.0, 3.55, 11.5], [1.81, 5.23, 13.76], [0.09, 3.65, 16.42], [0.0, 7.11, 6.83], [-1.77, 1.78, 9.15], [-0.0, 7.1, 11.5], [-1.81, 1.95, 13.87], [0.06, 7.06, 15.98], [-1.45, 4.95, 31.57], [0.84, 6.62, 31.15], [-3.97, 2.08, 30.86], [-3.42, 4.56, 29.48], [2.5, 5.71, 28.94], [-2.22, 1.53, 28.58], [-1.66, 4.07, 27.23], [-2.93, 6.6, 26.55], [-4.17, 1.24, 26.46], [-3.25, 5.3, 23.98], [-0.94, 7.04, 23.89], [-2.21, 1.59, 23.3], [-1.63, 4.1, 21.93], [0.73, 6.16, 21.44], [-3.96, 1.94, 21.03], [-3.42, 4.48, 19.74], [-1.16, 6.13, 19.0], [-2.37, 0.85, 18.86], [-5.0, 5.83, 31.57], [-2.71, 7.51, 31.15], [-7.52, 2.96, 30.86], [-6.97, 5.45, 29.48], [-1.05, 6.59, 28.94], [-5.77, 2.41, 28.58], [-5.21, 4.96, 27.23], [-6.48, 7.49, 26.55], [-7.72, 2.13, 26.46], [-6.8, 6.19, 23.98], [-4.49, 7.93, 23.89], [-5.76, 2.48, 23.22], [-5.25, 5.04, 21.87], [-2.79, 7.06, 21.46], [-7.53, 2.89, 20.99], [-7.01, 5.42, 19.51], [-4.61, 7.01, 19.1], [-5.87, 1.71, 18.88], [-8.55, 6.72, 31.57], [-6.26, 8.39, 31.15], [-11.07, 3.85, 30.86], [-10.52, 6.34, 29.48], [-4.6, 7.48, 28.94], [-9.32, 3.3, 28.58], [-8.76, 5.85, 27.23], [-10.03, 8.38, 26.55], [-11.28, 3.02, 26.46], [-10.35, 7.08, 23.98], [-8.04, 8.82, 23.89], [-9.29, 3.36, 23.24], [-8.75, 5.91, 21.83], [-6.38, 7.94, 21.46], [-11.08, 3.74, 21.03], [-10.59, 6.21, 19.54], [-8.39, 7.98, 19.1], [-9.5, 2.48, 18.94], [-12.1, 7.61, 31.57], [-9.81, 9.28, 31.15], [-0.42, 1.19, 30.86], [0.13, 3.67, 29.48], [-8.15, 8.37, 28.94], [-12.88, 4.19, 28.58], [-12.31, 6.73, 27.23], [0.62, 5.72, 26.55], [-0.62, 0.36, 26.46], [0.31, 4.41, 23.98], [2.62, 6.16, 23.89], [-12.85, 4.25, 23.24], [-12.28, 6.79, 21.88], [-9.95, 8.83, 21.46], [-0.5, 1.1, 21.07], [0.09, 3.61, 19.67], [2.37, 5.26, 19.0], [-13.07, 3.55, 18.99]], "relaxed_positions_A": [[-10.65, 3.56, 6.83], [-8.88, 5.33, 9.15], [-10.65, 3.55, 11.5], [-8.9, 5.34, 14.07], [-10.92, 3.65, 16.58], [-10.65, 7.11, 6.83], [-8.88, 8.88, 9.15], [-10.65, 7.1, 11.5], [-8.8, 8.85, 13.97], [-10.51, 7.09, 16.58], [-7.1, 3.56, 6.83], [-5.33, 5.33, 9.15], [-7.1, 3.55, 11.5], [-5.4, 5.28, 14.06], [-7.3, 3.54, 16.82], [-7.1, 7.11, 6.83], [-5.33, 8.88, 9.15], [-7.1, 7.1, 11.5], [-5.27, 8.91, 14.04], [-6.81, 7.16, 16.69], [-3.55, 3.56, 6.83], [-1.77, 5.33, 9.15], [-3.55, 3.55, 11.5], [-1.86, 5.26, 13.95], [-3.54, 3.54, 16.81], [-3.55, 7.11, 6.83], [-5.33, 1.78, 9.15], [-3.55, 7.1, 11.5], [-5.31, 1.87, 14.01], [-3.29, 7.08, 16.45], [0.0, 0.01, 6.83], [-12.43, 5.33, 9.15], [0.0, 0.0, 11.5], [-12.48, 5.35, 14.02], [3.44, 7.02, 16.4], [0.0, 3.56, 6.83], [1.78, 5.33, 9.15], [0.0, 3.55, 11.5], [1.79, 5.3, 13.89], [0.12, 3.67, 16.61], [0.0, 7.11, 6.83], [-1.77, 1.78, 9.15], [0.0, 7.1, 11.5], [-1.79, 1.84, 14.0], [0.04, 7.05, 16.28], [-1.46, 4.94, 31.83], [0.83, 6.61, 31.4], [-3.98, 2.07, 31.12], [-3.44, 4.56, 29.74], [2.49, 5.7, 29.2], [-2.24, 1.52, 28.84], [-1.67, 4.07, 27.49], [-2.95, 6.6, 26.81], [-4.19, 1.24, 26.72], [-3.26, 5.3, 24.24], [-0.95, 7.04, 24.14], [-2.22, 1.59, 23.54], [-1.64, 4.11, 22.17], [0.71, 6.16, 21.69], [-3.98, 1.98, 21.29], [-3.43, 4.46, 19.95], [-1.19, 6.13, 19.25], [-2.39, 0.83, 19.12], [-5.01, 5.83, 31.83], [-2.72, 7.5, 31.4], [-7.53, 2.96, 31.12], [-6.99, 5.45, 29.74], [-1.06, 6.59, 29.2], [-5.79, 2.41, 28.84], [-5.22, 4.96, 27.49], [-6.5, 7.49, 26.81], [-7.74, 2.13, 26.72], [-6.81, 6.19, 24.24], [-4.5, 7.93, 24.14], [-5.78, 2.48, 23.47], [-5.24, 5.04, 22.12], [-2.79, 7.06, 21.71], [-7.54, 2.91, 21.22], [-7.0, 5.44, 19.77], [-4.57, 7.01, 19.37], [-5.86, 1.73, 19.11], [-8.56, 6.72, 31.83], [-6.27, 8.39, 31.4], [-11.08, 3.85, 31.12], [-10.54, 6.33, 29.74], [-4.62, 7.48, 29.2], [-9.34, 3.3, 28.84], [-8.77, 5.84, 27.49], [-10.05, 8.38, 26.81], [-11.29, 3.02, 26.72], [-10.36, 7.07, 24.24], [-8.05, 8.82, 24.14], [-9.3, 3.36, 23.48], [-8.74, 5.91, 22.09], [-6.37, 7.93, 21.7], [-11.07, 3.76, 21.26], [-10.6, 6.23, 19.84], [-8.42, 8.0, 19.37], [-9.5, 2.45, 19.14], [-12.12, 7.61, 31.83], [-9.82, 9.28, 31.4], [-0.43, 1.18, 31.12], [0.12, 3.67, 29.74], [-8.17, 8.37, 29.2], [-12.89, 4.18, 28.84], [-12.33, 6.73, 27.49], [0.6, 5.71, 26.81], [-0.64, 0.35, 26.72], [0.29, 4.41, 24.24], [2.6, 6.15, 24.14], [-12.86, 4.25, 23.47], [-12.3, 6.8, 22.14], [-9.97, 8.83, 21.72], [-0.51, 1.15, 21.3], [0.09, 3.62, 19.91], [2.37, 5.27, 19.26], [-13.07, 3.56, 19.25]], "largest_force_eV_per_A": 0.045}, "run_times": ["structure search with the learned potential PET-MAD and D3 (117 atoms): 131 s on 16 vCPUs (AMD EPYC).", "r²SCAN+rVV10 relaxation of a slab in our DFT code (117 atoms): 4,681 s on 16 vCPUs (AMD EPYC).", "r²SCAN+rVV10 single point of a slab in our DFT code, 2 runs (72 to 117 atoms): 56 to 479 s each on 16 vCPUs (AMD EPYC).", "r²SCAN+rVV10 relaxation of a slab in our DFT code (45 atoms): 177 s on 16 vCPUs (AMD EPYC).", "r²SCAN+rVV10 single point of a slab in our DFT code (45 atoms): 194 s on 16 vCPUs (AMD EPYC).", "r²SCAN+rVV10 relaxation of a slab in our DFT code (72 atoms): 110 s on 16 vCPUs (AMD EPYC)."]}